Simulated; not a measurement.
{"formula": "Ta14AuS2", "space_group": "R-3", "property": "electric field gradients and quadrupole couplings", "method": {"name": "r²SCAN", "program": "dft", "known_error": "These runs use's own PAW data, which differ from the ground state's."}, "notes": ["The gradients are for atoms at rest. Vzz is the tensor's principal value of largest size. A coupling is the size of eQVzz/h, for the isotope's tabulated quadrupole moment Q (Stone, IAEA, INDC(NDS)-0833, 2021). A site's number counts its element's sites in the structure's order.", "Spin–orbit coupling is left out, which can move the gradients at and beside Ta and Au. In our tests it moved some heavy elements' by next to nothing, and Bi's in Bi₂Se₃ by over half."], "caution": "Some of these results are doubtful; see the notes after them.", "structure": {"cell": {"a": 7.437, "c": 18.39}, "sites": [["Ta", "6c", 0, 0, 0.4198], ["Ta", "18f", 0.0057, 0.2598, 0.7046], ["Ta", "18f", 0.0337, 0.7639, 0.1249], ["Au", "3a", 0, 0, 0], ["S", "6c", 0, 0, 0.2111]], "relaxed_in": "r²SCAN", "starting_structure": "a calculated one from the Materials Cloud three-dimensional crystals database, as copied in the data set Massive Atomic Diversity"}, "values": {"sites": {"Ta1": {"Vzz_1e21_V_per_m2": 10.1, "asymmetry": 0.0, "isotope": "181Ta", "quadrupole_coupling_size_MHz": 770, "highest_NQR_line_MHz": 165}, "Ta2": {"Vzz_1e21_V_per_m2": 11.5, "asymmetry": 0.3, "isotope": "181Ta", "quadrupole_coupling_size_MHz": 883, "highest_NQR_line_MHz": 188}, "Ta3": {"Vzz_1e21_V_per_m2": 16.1, "asymmetry": 0.32, "isotope": "181Ta", "quadrupole_coupling_size_MHz": 1235, "highest_NQR_line_MHz": 262}, "Au": {"Vzz_1e21_V_per_m2": 8.4, "asymmetry": 0.0, "Vzz_axis": "along c", "isotope": "197Au", "quadrupole_coupling_size_MHz": 111, "highest_NQR_line_MHz": 55.6}, "S": {"Vzz_1e21_V_per_m2": -3.02, "asymmetry": 0.0, "isotope": "33S", "quadrupole_coupling_size_MHz": 5.06, "highest_NQR_line_MHz": 2.53}}}, "ground_state": {"method": "r²SCAN", "program": "dft", "energy_above_hull_meV_per_atom": 3, "magnetic_order": "none"}, "notes_on_the_results": {"notes": ["By Löwdin's projections in the DFT code, Au's d orbitals hold 9.35 electrons, and dxy + dx²−y² − (dxz + dyz)/2 − dz² is −0.03, with z along the axis of Vzz. These counts move charge from anions to cations, so they compare only between sites with like neighbours, and to about 0.03 electron. A positive imbalance makes Vzz more positive, but uneven p orbitals, which aren't counted, often outweigh it.", "The gradient at Au is less sure than the known error says. Those of linear gold(I) were 11 to 38% too small, and those of square-planar gold(III) up to 1.9 mm/s off, most of all where the measured one is near zero.", "At Ta1, Ta2, Ta3 and S, a coarser mesh of k-points may change the gradient by up to a quarter, or by 0.04 × 10²¹ V/m² where it is small."]}, "run_times": {"this_property": ["r²SCAN single point with electric field gradients (17 atoms, 9×9×9 k-mesh): 3.7 min on 4 vCPUs (Intel Xeon).", "r²SCAN single point with electric field gradients on a coarser k-mesh as a check (17 atoms, 324 k-points): 3.3 min on 4 vCPUs (Intel Xeon).", "r²SCAN single point (17 atoms, 324 k-points): 12 s on 16 vCPUs (AMD EPYC).", "Together these used 31 vCPU-minutes."]}}